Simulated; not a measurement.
{"formula": "AcPdSi3", "space_group": "I4mm", "property": "Bader charges", "method": {"name": "r²SCAN, with Bader's analysis of the density", "program": "our DFT code", "known_error": "In our tests on over 100 crystals, our DFT code's and VASP's mean charges of an element differed by 0.01 e in the median, and by about 0.3 e at most, in perchlorates, where our DFT code's match a calculation with all the electrons."}, "notes": ["Sites are numbered by element in the order of the structure's list, and are given only where an element's atoms differ by 0.05 e or more.", "A Bader charge is not an oxidation state: in a salt it's usually smaller, and in an alloy it also counts how the atoms share the space.", "Our own script averages the atoms' charges, and gives any maximum of the density on a bond between two like atoms of a non-metal or metalloid to those atoms.", "Electrons between the atoms, as in an electride, count as an atom's unless the density has a maximum there.", "The values leave out spin–orbit coupling."], "values": {"mean_charges_e": {"Ac": 1.73, "Pd": -1.08, "Si": -0.21}, "charges_of_unlike_sites_e": {"Si1": -0.42, "Si2": -0.11}, "mean_basin_volumes_Å3": {"Ac": 23.2, "Pd": 20.6, "Si": 17.6}}, "structure": {"cell": {"a": 4.433, "c": 9.834}, "sites": [["Ac", "2a", 0, 0, 0], ["Pd", "2a", 0, 0, 0.3542], ["Si", "2a", 0, 0, 0.6121], ["Si", "4b", 0, 0.5, 0.2435]], "relaxed_in": "r²SCAN", "starting_structure": "a calculated one from the Alexandria database"}, "ground_state": {"method": "r²SCAN", "program": "our DFT code", "energy_above_hull_meV_per_atom": 0, "magnetic_order": "none"}, "run_times": {"this_property": ["Our DFT code, r²SCAN single point with Bader charges (5 atoms, 972 k-points): 29 s on 4 vCPUs (Intel Xeon)."]}}